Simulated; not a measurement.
{"formula": "BaAgIn2Sn", "space_group": "Imm2", "property": "electric field gradients and quadrupole couplings", "method": {"name": "r²SCAN", "program": "dft", "known_error": "In our tests on 74 crystals, 83 quadrupole couplings of various elements lay typically 10% from the measured ones, and within 25% four times in five, though small ones can be far off."}, "notes": ["The gradients are for atoms at rest. Vzz is the tensor's principal value of largest size. A coupling is the size of eQVzz/h, for the isotope's tabulated quadrupole moment Q (Stone, IAEA, INDC(NDS)-0833, 2021). A site's number counts its element's sites in the structure's order.", "Spin–orbit coupling is left out, which can move the gradients at and beside In and Sn. In our tests it moved some heavy elements' by next to nothing, and Bi's in Bi₂Se₃ by over half."], "caution": "Some of these results are doubtful; see the notes after them.", "structure": {"cell": {"a": 4.766, "b": 4.911, "c": 12.183}, "sites": [["Ba", "2a", 0, 0, 0], ["Ag", "2b", 0, 0.5, 0.2534], ["In", "2a", 0, 0, 0.6216], ["In", "2b", 0, 0.5, 0.7467], ["Sn", "2a", 0, 0, 0.3849]], "relaxed_in": "r²SCAN", "starting_structure": "a calculated one from the Alexandria database"}, "values": {"sites": {"Ba": {"Vzz_1e21_V_per_m2": 2.86, "asymmetry": 0.03, "isotope": "137Ba", "quadrupole_coupling_size_MHz": 16.3, "highest_NQR_line_MHz": 8.16}, "Ag": {"Vzz_1e21_V_per_m2": -5.19, "asymmetry": 0.53}, "In1": {"Vzz_1e21_V_per_m2": 1.56, "asymmetry": 0.77, "Vzz_axis": "along c (towards a neighbouring Sn)", "isotope": "115In", "quadrupole_coupling_size_MHz": 29.1, "highest_NQR_line_MHz": 4.61}, "In2": {"Vzz_1e21_V_per_m2": -8.02, "asymmetry": 0.29, "Vzz_axis": "along c", "isotope": "115In", "quadrupole_coupling_size_MHz": 150, "highest_NQR_line_MHz": 24.8}, "Sn": {"Vzz_1e21_V_per_m2": -6.55, "asymmetry": 0.63}}}, "ground_state": {"method": "r²SCAN", "program": "dft", "energy_above_hull_meV_per_atom": 36, "magnetic_order": "none"}, "notes_on_the_results": {"notes": ["By Löwdin's projections, In1's p orbital along the axis of Vzz holds 0.70 electrons, and the two across it 0.79 each on average; In2's p orbital along the axis of Vzz holds 0.75 electrons, and the two across it 0.69 each on average. These counts move charge from anions to cations, so they compare only between sites with like neighbours, and to about 0.03 electron. In our tests an imbalance of under 0.2 electron followed the gradient poorly.", "At Ba, Ag and Sn, a coarser mesh of k-points may change the gradient by up to a quarter, or by 0.04 × 10²¹ V/m² where it is small.", "The remaining notes are on the crystal's structure and ground state.", "The crystal lies 36 meV per atom above another structure of this formula, one from OQMD in space group I4mm."]}, "run_times": {"this_property": ["r²SCAN single point with electric field gradients (5 atoms, 3,087 k-points): 21 s on 16 vCPUs (AMD EPYC).", "r²SCAN single point with electric field gradients (5 atoms, 1,600 k-points): 55 s on 4 vCPUs (Intel Xeon).", "r²SCAN single point (5 atoms, 768 k-points): 48 s on 4 vCPUs (Intel Xeon).", "Together these used 12 vCPU-minutes."]}}